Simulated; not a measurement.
{"formula": "K3MoH8", "space_group": "I-42m", "property": "effective masses", "method": {"name": "r²SCAN without spin–orbit coupling or phonons, as the bare bands' conductivity masses, averaged over each edge's carriers at 300 K", "program": "The DFT code and BoltzTraP2 26.3.1"}, "notes": ["A carrier's mass is the harmonic mean over directions.", "The distance to the next band is the least at one k-point, among the states within 0.1 eV of the edge.", "The masses are averaged over magnetic domains.", "The moments are held in their order, which a real crystal may have lost at 300 K. Another order, even of nearly the same energy, can halve or double a heavy mass.", "The remaining notes are on the crystal's structure and ground state.", "r²SCAN can choose the wrong magnetic order, or give one to a crystal that really has none."], "caution": "Some of these results are doubtful; see the notes after them.", "structure": {"cell": {"a": 6.304, "c": 8.25}, "sites": [["K", "2a", 0, 0, 0], ["K", "4d", 0, 0.5, 0.25], ["Mo", "2b", 0, 0, 0.5], ["H", "8i", 0.1079, 0.1079, 0.3234], ["H", "8i", 0.1967, 0.1967, 0.5543]], "relaxed_in": "r²SCAN", "starting_structure": "a calculated one from the Alexandria database"}, "values": {"electron_mass_mₑ": 4.4, "electron_masses_by_direction_mₑ": {"in the ab plane": 4.5, "along c": 4.1}, "electron_density_of_states_mass_mₑ": 3.5, "effective_density_of_conduction_states_at_300_K_per_cm3": 1.7e+20, "distance_to_the_next_conduction_band_of_its_spin_eV": 1.61, "hole_mass_mₑ": 36, "hole_masses_by_direction_mₑ": {"in the ab plane": 44, "along c": 26}, "hole_density_of_states_mass_mₑ": 17, "effective_density_of_valence_states_at_300_K_per_cm3": 1.7e+21, "distance_to_the_next_valence_band_of_its_spin_eV": 1.55}, "ground_state": {"method": "r²SCAN", "program": "dft", "energy_above_hull_meV_per_atom": 0, "magnetic_order": "antiferromagnetic"}, "notes_on_the_results": {"notes": ["The magnetic cell is twice as large as the crystal's primitive cell. That folds the bands, so the next band can be the same one, brought from another wavevector.", "The remaining notes are on the crystal's structure and ground state.", "Without a U, the gap in r²SCAN of a compound with moments on an open d shell can be several times too narrow."], "on_the_method": {"known_error": "We have no test on magnets or on bands as narrow as its electrons' and holes', whose masses depend strongly on the functional, and whose real carriers often hop as small polarons."}}, "run_times": {"this_property": ["r²SCAN single point with band energies, 4 runs (24 atoms, 108 k-points, spin-polarised): from 11 s (bands at 36 k-points) to 63 s (bands at 320 k-points) on 16 vCPUs, summing to 3.2 min.", "BoltzTraP2, band interpolation and Boltzmann transport (24 atoms, 4 bands, 107 irreducible k-points): 2 s on 4 vCPUs (Intel Xeon).", "Together these used 52 vCPU-minutes."]}}